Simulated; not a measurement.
{"formula": "TeO2", "space_group": "P2_12_12_1", "property": "point defect", "of": {"defect": "Cl on O's site", "site": ["O", "4a", 0.1712, 0.2464, 0.2246]}, "method": {"name": "r²SCAN supercell at one k-point, searched from several starting structures in PBEsol, corrected for its size, and set against HSE06's band edges", "program": "VASP 6.6.1, with our DFT code for the band edges and the permittivity, and pydefect 0.10.1 for the correction", "known_error": "Twenty donors' levels were 0.15 eV from measured ones on average, but the seven deeper than 0.1 eV were 0.4 off and the worst 1.4; formation energies were 0.5 eV off for Schottky and Frenkel pairs, nearly all in halides, and a like calculation of neutral oxygen vacancies was 0.8 eV off."}, "notes": ["Charges from +1 to −1 were calculated, in a supercell of 48 atoms whose images lie 9.8 Å apart. There, at one mean-value k-point, away from Γ, VASP relaxed eleven defect structures with PBEsol, and then, with r²SCAN, the best at each charge that the defect held. A relaxation stops, often at its first step in the second functional, once it is predicted to gain under 4 meV more in the first or 8 meV in the second, and that gain is counted. One that runs out of steps may have up to 50 meV left. The size correction (after Kumagai and Oba) uses a static permittivity of 11 to 22 by axis. Of two sites it is on the one that is lowest at a charge of +1, by 0.51 eV in PBEsol. Its other charges were started only there, and on another site its levels may differ.", "The remaining notes are on the crystal's structure and ground state.", "The gap in r²SCAN is typically 20 to 30% too narrow, by our tests.", "With spin–orbit coupling a gap in r²SCAN is usually too narrow, so it needn't be nearer the real one than the gap without."], "caution": "Some of these results are doubtful; see the notes after them.", "structure": {"cell": {"a": 4.433, "b": 4.882, "c": 8.785}, "sites": [["Te", "4a", 0.1184, 0.0321, 0.3975], ["O", "4a", 0.1712, 0.2464, 0.2246], ["O", "4a", 0.2252, 0.3572, 0.5397]], "relaxed_in": "r²SCAN", "starting_structure": "a measured one from the Crystallography Open Database"}, "values": {"host_band_gap_eV": 4.25, "stable_charges": [1, 0, -1], "transition_levels": [{"charges": "+1/0", "above_valence_band_eV": 2.86, "below_conduction_band_eV": 1.38}, {"charges": "0/-1", "above_valence_band_eV": 3.04, "below_conduction_band_eV": 1.21}], "formation_energy_with_fermi_level_at_valence_band_top_eV": {"+1": -1.02, "0": 1.84, "-1": 4.88}, "formation_energy_with_fermi_level_in_mid_gap_eV": 1.1, "growth_for_these_energies": {"favours_the_defect": "most", "chemical_potentials_from_elements_at_0_K_eV": {"Cl": -1.2, "O": -1.59}, "in_equilibrium_with": ["Cl₂ gas at 1000 K and 1 bar", "elemental Te"]}, "unpaired_electrons": {"+1": 0, "0": 1, "-1": 0}, "capture_of_a_carrier": {"charge_before": 0, "captures": "hole", "zero_phonon_line_eV": 2.86, "relaxation_energy_eV": 1.07, "mean_phonon_energy_meV": 38, "huang_rhys_factor": 28.1, "classical_barrier_to_nonradiative_capture_eV": 0.76, "emission_peak_if_radiative_eV": 1.8, "emission_width_at_300_K_eV": 0.6}}, "ground_state": {"method": "r²SCAN", "program": "our DFT code", "energy_above_hull_meV_per_atom": 0, "magnetic_order": "none"}, "notes_on_the_results": {"notes": ["Aligned by the mean electrostatic potential, HSE06's valence-band top lies 0.50 eV below r²SCAN's, and its conduction-band bottom 0.28 eV above r²SCAN's, whose gap is 3.46 eV with the supercell's settings. These values leave out spin–orbit coupling, which narrows the ground state's gap by 0.13 eV. Unless it is said below, a deep level stays put while those edges move, so its depth changes by that edge's shift.", "At a charge of +1, it has 1 Te at 2.36 Å and 1 O at 2.74 Å, where O had 2 Te at 1.86 to 2.18 Å and 1 O at 2.57 Å, and lies 0.5 Å off the site. At a charge of 0, with one unpaired electron and 57% of the atoms' spin on one Te, it has 4 Te at 2.72 to 3.24 Å and 5 O at 2.72 to 3.30 Å, where O had 3 Te at 1.86 to 3.31 Å and 4 O at 2.57 to 2.91 Å, and lies 0.5 Å off the site, and one Te atom has moved 0.7 Å away from the defect's site. At a charge of −1, it has 3 Te at 2.62 to 3.17 Å and 3 O at 2.71 to 3.14 Å, where O had 2 Te at 1.86 to 2.18 Å and 2 O at 2.57 to 2.91 Å, and lies 0.5 Å off the site, and one Te atom has moved 1.1 Å away from the defect's site.", "At a charge of 0 the defect can capture a hole from the valence-band top, which frees 2.86 eV. The atoms then move, by 5.0 amu^½ Å in mass-weighted distance, and give 1.07 eV to phonons, so the emission peaks at 1.80 eV. Of that relaxation, 0.22 eV is the correction for the cell's size, mostly for the ions' polarisation beyond it. The motion and its forces are only those within the cell. By the forces that set off that motion, the phonons' mean energy is 38 meV, and so the Huang–Rhys factor is 28. That makes the band 0.47 eV wide at half its height in the cold, and 0.60 eV at 300 K. The two states' parabolas cross 0.76 eV up, which is the classical barrier to capture without light. Any error in HSE06's gap passes into these energies. Stiff modes rule the phonons' mean energy, so the Huang–Rhys factor is a lower bound. In our tests in GaN, this method's emission peaks were 0.15 to 0.9 eV too low.", "Cl₂ and O₂ are taken as no richer than at 1000 K and 1 bar, and all else is at 0 K. With the Fermi level less than 1.02 eV above the valence-band top its energy is below zero, so it would form until it had pushed the Fermi level back.", "The charge 0 is stable by only 0.09 eV, which is within this method's error, so it may not be stable at all. Only the nearest neighbours are listed, so longer bonds may be left out. HSE06 often makes so wide a gap too narrow, by a few tenths of an eV or, in the widest, by over 2 eV, so levels may lie further from one edge or both than is given, and one just inside the true gap may be missed. The edges' error also passes into the formation energies of charged states, and of those with a shallow or localised carrier."]}, "run_times": {"this_property": ["Our DFT code, r²SCAN single point (12 atoms, 48 k-points): 8 s on 4 vCPUs (AMD EPYC).", "Our DFT code, HSE06 single point with band energies (12 atoms, 32 k-points, bands at 4 k-points): 43 s on 16 vCPUs (AMD EPYC).", "Our DFT code, r²SCAN single point with band energies (12 atoms, 108 k-points, bands at 4 k-points): 9 s on 4 vCPUs (AMD EPYC).", "Our DFT code, r²SCAN DFPT Γ-point phonons, permittivity and Born charges with their ground state (12 atoms, 48 k-points, further k-points of its own for the field's response): 21 s on 16 vCPUs (AMD EPYC).", "pydefect, finite-size charge corrections, 12 runs: 2 to 3 s each on 4 vCPUs (AMD EPYC), summing to 29 s.", "Its runs, timed or not, include those on the perfect crystal, and any on an element, but not those behind its hull of competing phases."]}}